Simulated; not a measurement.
{"what": "the O 1s and Hf 4f XPS lines at a defect", "defect": "interstitial H", "place": "0.1 Å into the amorphous SiO₂ from interface 3, the second interface of SiO₂ with HfO₂", "stack": "HfO₂/SiO₂ on Si(110)", "series": ["XPS lines: interstitial H in a stack of HfO₂/SiO₂ on Si(110), by its depth at interface 3, the second interface of SiO₂ with HfO₂"], "model": "The clean cell has 290 atoms and is 10.9 × 11.5 Å in the plane. It repeats 15 Å of Si, 5 Å of amorphous SiO₂, 10 Å of amorphous HfO₂ and 5 Å of amorphous SiO₂, with no vacuum. The cell is a periodic stack of 15 Å of Si(110), at its own r²SCAN lattice in the plane, and 10 Å of amorphous HfO₂, of about 8.9 g/cm³, with 5 Å of amorphous SiO₂ between them on each side. The channel's two faces have 20 Si–O and 4 Si–H bonds. The film has just enough oxygen to close every shell. The learned potentials NEP89 and PET-MAD melted the film and cooled it over about 160 ps, with restraints that kept the faces' chosen bonds, the layers and a small dipole, and kept it from crystallising. It was chosen from several such quenches for a clean gap and a weak field in the channel, in r²SCAN. r²SCAN made and undid 24 defects in it, to let it settle, and relaxed its atoms and its period. A real interface has many local structures, and this is only one model.", "method": "XPS binding energies by ΔSCF in VASP 6.6.1, with plane waves to 420 eV and PAW potentials, in the screened hybrid HSE06, the meta-GGA r²SCAN and the GGA PBEsol, each self-consistent. A binding energy is the total energy with one core electron taken from one atom, less the ground state's, with the atoms held. The valence electrons relax about the hole. The hole is spherical and has no spin, and the other core electrons are frozen, so there are no multiplets, spin–orbit splittings, satellites or widths. The structures were relaxed beforehand in our DFT code's HSE06. The runs have the one k-point (¼, ¼, ¼). The electron leaves the cell, and the hole's periodic images are removed by this study's own solution of Komsa and Pasquarello's model, with the layers' calculated optical permittivities. That leaves a lone hole at its nearest interface, with the thick layer on each side going on for ever, and with any layer of under 8.5 Å between them as it is. No layer has free carriers. The defect has the lowest form that a search found near its site, from starts that were built by rule or proposed by learned potentials. It's named as it was built, and its bonds show what it became. Only a few of the added and near atoms have a hole. Most near ones were picked for a bond to an added atom or for the largest change of their potential in our DFT code, so they aren't typical. Each charge has the spin that a search for lower electronic states found in our DFT code, and keeps it with the hole. Of the charges that stayed at the defect, those given are up to three that HSE06 has lowest as the Fermi level crosses the gap of Si, with the one at its top, and the neutral one of a bare O vacancy. None under −4 was tried, and those over +4 only for some impurities and added protons. The defect's own images are removed by that model too, with static permittivities, and its cell is lined up with the clean stack at the far atoms. The PAW files are H, Hf_sv_GW, O and Si_GW. VASP's warning from BRMIX comes once, as a charged cell's run starts from neutral atoms' densities, and is harmless there. Where mixing didn't settle, a run went on by direct minimisation, and any error from FEXCP is that first try's.", "known_errors": "Against measurements, this study's HSE06 values (r²SCAN's at metals) were off on average by 0.32 eV (28.4%) in 55 shifts of atoms at interfaces or defects (with the right sign in 50 of the 51 of 0.3 eV or more), 0.33 eV (12.1%) in 16 shifts between layers (with the right sign in 16 of the 16 of 0.3 eV or more) and 0.42 eV (42% of a typical shift of 1 eV) in 38 lines counted from another element's or from a metal's Fermi level. Our marks are 25% with nine right signs in ten for each of the first two groups, and 0.5 eV for the third. By those, the first misses. Without GeO₂'s values, whose miss led us to change Ge's PAW file, the first group was 0.29 eV (26.6%) off, and the first misses. 49 more measured values have no calculated one. A measured peak's assignment to a bonding is itself often inferred, and some were measured on another shell, as Ga's and Ge's 3d. Of the shifts in the first two groups, O's 12 were 0.50 eV (32.1%) off. As a test of the frozen core, HSE06's shifts between gas molecules were set against all-electron ΔSCF in PySCF: O 1s was, on average over 15 shifts, 0.02 eV (1%) off; Hf 4f was, on average over 3 shifts, 0.29 eV (21%) too large. In r²SCAN, a cell of twice the area moved six shifts in three clean stacks by up to 0.04 eV (4% of a shift of 1 eV), and a 4 × 4 mesh of k-points by up to 0.01. A shift between two layers includes this model's interface dipole. Its error can only be judged from the band offsets, which have the functional's own error too. In our DFT code's HSE06 its barrier for holes from Si into amorphous SiO₂, as a mean over its interfaces, is 0.91 eV (20%) under the median of 4 laboratories' measurements. In our DFT code's HSE06 its barrier for holes from amorphous HfO₂ into amorphous SiO₂, as a mean over its interfaces, is 0.26 eV (25%) under the median of 2 laboratories' measurements. Over this study's defects the size checks average 0.02, 0.03 and 0.07 eV at charges 0, ±1 and ±2 (about 9, 3 and 6% of the initial-state changes), though far-reaching forms have none. At ±3 and ±4, where few have one, the correction for the defect's images averages 0.4 eV (25%). No higher charge has one, so those are the least sure. ", "notes": ["A hole and its periodic images can pull an empty level under the filled ones, and the lowest state then has electrons in that level, which sudden photoemission need not put there. Where that happened or was likely, or the run didn't settle, the value is instead that of the state which direct minimisation reaches from the ground state's orbitals, with no empty bands, of which VASP warns. That is so in HSE06, r²SCAN and PBEsol for Hf260 in the clean stack, Hf265 in the clean stack, Hf255 in the clean stack, Hf268 in the clean stack, Hf268 in charge +1 and Hf268 in charge −1."], "conventions": "A shift is positive where the binding energy is higher, and counts from a layer's mean line in the clean stack: O 1s from that of the amorphous SiO₂ between interfaces 1 and 2 and Hf 4f from that of the amorphous HfO₂. A mean line is that of the layer's regular inner atoms, with their mean initial state and the mean screening of up to three of them. A shift's initial-state part is that of the core's Kohn–Sham level in the ground state, and its final-state part is the rest, which comes from how the hole is screened. Each binding energy is calculated as a difference from the same line in a gas, and put on an absolute scale by the measured O 1s at 539.9 eV in H₂O (as given in Huang, J. Chem. Theory Comput., 20, 7990, 2024). A shift uses no measured value. The valence edge of Si is its bulk's, at the layer's middle in the clean stack, in each functional's own bands, and a crystal's includes spin–orbit coupling. Its distance from this cell's last filled level is our DFT code's, with r²SCAN's for PBEsol. A measurement from the Fermi level is higher by that level's height over the edge. An IAO charge is an atom's charge in our DFT code's intrinsic atomic orbitals, in HSE06, without the hole. Atoms keep their numbers in the clean stack. A depth counts from the plane that divides two layers, which an interface's own atoms can lie on either side of. Interface 1 is the upper (110) face of Si under SiO₂. Interface 2 is the first interface of SiO₂ with HfO₂. Interface 3 is the second interface of SiO₂ with HfO₂. Interface 4 is the lower (110) face of Si under SiO₂. Added atoms follow the last. A change is an atom's binding energy with the defect, less its own in the clean stack. Places in Å count from the defect's centre, with z across the layers. A size check is what a cell of twice the area, relaxed again, would add to a line's initial-state part, going by the potential at that atom in our DFT code's HSE06. The values don't include it.", "mean_lines_of_the_clean_stack": [{"line": "O 1s", "layer": "amorphous SiO₂ between interfaces 1 and 2", "inner_atoms": 19, "of_which_a_hole_counts_in_the_mean": 3, "shift_eV": "the zero", "O 1s binding energy from the valence edge of Si, eV": {"HSE06": 531.88, "r²SCAN": 532.19, "PBEsol": 532.32}, "standard_deviation_of_their_initial_state_shifts_in_PBEsol_eV": 0.23, "slope_of_the_layer's_initial_state_shifts_along_z_in_PBEsol_eV_per_nm": 0.42, "part of the line that is screening by the other layers, in the continuum model, eV": -0.62}, {"line": "Hf 4f", "layer": "amorphous HfO₂", "inner_atoms": 14, "of_which_a_hole_counts_in_the_mean": 3, "shift_eV": "the zero", "Hf 4f binding energy from the valence edge of Si, less that of gaseous HfF₄ from the vacuum, eV": {"HSE06": -8.82, "r²SCAN": -8.5, "PBEsol": -8.36}, "standard_deviation_of_their_initial_state_shifts_in_PBEsol_eV": 0.22, "slope_of_the_layer's_initial_state_shifts_along_z_in_PBEsol_eV_per_nm": -0.18, "part of the line that is screening by the other layers, in the continuum model, eV": 0.01}, {"line": "O 1s", "layer": "amorphous HfO₂", "inner_atoms": 29, "of_which_a_hole_counts_in_the_mean": 3, "shift_eV": {"HSE06": -1.73, "r²SCAN": -1.76, "PBEsol": -1.64}, "O 1s binding energy from the valence edge of Si, eV": {"HSE06": 530.15, "r²SCAN": 530.42, "PBEsol": 530.68}, "standard_deviation_of_their_initial_state_shifts_in_PBEsol_eV": 0.32, "slope_of_the_layer's_initial_state_shifts_along_z_in_PBEsol_eV_per_nm": -0.18, "part of the line that is screening by the other layers, in the continuum model, eV": 0.01}, {"line": "O 1s", "layer": "amorphous SiO₂ between interfaces 3 and 4", "inner_atoms": 14, "of_which_a_hole_counts_in_the_mean": 3, "shift_eV": {"HSE06": -0.12, "r²SCAN": -0.11, "PBEsol": -0.07}, "O 1s binding energy from the valence edge of Si, eV": {"HSE06": 531.76, "r²SCAN": 532.08, "PBEsol": 532.25}, "standard_deviation_of_their_initial_state_shifts_in_PBEsol_eV": 0.2, "slope_of_the_layer's_initial_state_shifts_along_z_in_PBEsol_eV_per_nm": 0.2, "part of the line that is screening by the other layers, in the continuum model, eV": -0.55}], "the_same_atoms_in_the_clean_stack": [{"atom": "O162", "place": "at interface 3", "bonds_angstrom": {"Si214": 1.632, "Hf258": 1.912}, "bond_angles_degrees": [165], "iao_charge": -0.8, "O 1s shift, eV": {"HSE06": -0.65, "r²SCAN": -0.65, "PBEsol": -0.58}, "parts_of_PBEsol's_shift_eV": {"initial_state": -0.06, "final_state": -0.52}}, {"atom": "Hf268", "place": "1.4 Å into the amorphous HfO₂ from interface 3", "bonds_angstrom": {"O130": 1.959, "O222": 2.082, "O236": 2.083, "O181": 2.109, "O128": 2.148, "O233": 2.172}, "iao_charge": 1.58, "Hf 4f shift, eV": {"HSE06": 0.03, "r²SCAN": 0.06, "PBEsol": 0.07}, "parts_of_PBEsol's_shift_eV": {"initial_state": -0.05, "final_state": 0.12}}, {"atom": "O266", "place": "1.6 Å into the amorphous SiO₂ from interface 3", "bonds_angstrom": {"Si165": 1.626, "Si197": 1.631}, "bond_angles_degrees": [138], "iao_charge": -0.92, "O 1s shift, eV": {"HSE06": 0.14, "r²SCAN": 0.16, "PBEsol": 0.18}, "parts_of_PBEsol's_shift_eV": {"initial_state": 0.1, "final_state": 0.08}}], "with_the_defect": [{"charge": "+1", "net_spin_moment_mu_B": 0, "Fermi levels at which our DFT code's HSE06 has it lowest of the charges that stayed at the defect, in eV over the valence edge of Si where that layer comes nearest, in a gap of 1.13 eV": [0.0, 1.1], "place": "0.2 Å into the amorphous SiO₂ from interface 3", "new_bonds_angstrom": {"O162–H291": 1.0, "O221–Hf258": 2.0}, "broken_bonds_angstrom": {"Hf218–O221": 3.13}, "atoms_with_a_hole": [{"atom": "O162", "which": "bonded to the added H", "place": "at interface 3", "bonds_angstrom": {"H291": 1.0, "Si214": 1.704, "Hf258": 2.264}, "bond_angles_degrees": [104, 108, 146], "iao_charge": -0.81, "O 1s shift, eV": {"HSE06": 1.34, "r²SCAN": 1.29, "PBEsol": 1.21}, "parts_of_PBEsol's_shift_eV": {"initial_state": 1.16, "final_state": 0.05}, "change_eV": {"HSE06": 2.0, "r²SCAN": 1.94, "PBEsol": 1.79}, "parts_of_PBEsol's_change_eV": {"initial_state": 1.22, "final_state": 0.57}, "size_check_eV": 0.03}, {"atom": "Hf268", "which": "5.2 Å from the defect's centre", "place": "1.3 Å into the amorphous HfO₂ from interface 3", "bonds_angstrom": {"O130": 1.956, "O236": 2.103, "O222": 2.103, "O233": 2.114, "O181": 2.131, "O128": 2.145}, "iao_charge": 1.58, "Hf 4f shift, eV": {"HSE06": 0.05, "r²SCAN": 0.07, "PBEsol": 0.07}, "parts_of_PBEsol's_shift_eV": {"initial_state": -0.05, "final_state": 0.12}, "change_eV": {"HSE06": 0.01, "r²SCAN": 0.01, "PBEsol": 0.0}, "parts_of_PBEsol's_change_eV": {"initial_state": 0.0, "final_state": 0.0}, "size_check_eV": 0.07}, {"atom": "O266", "which": "5.8 Å from the defect's centre", "place": "1.5 Å into the amorphous SiO₂ from interface 3", "bonds_angstrom": {"Si165": 1.628, "Si197": 1.636}, "bond_angles_degrees": [136], "iao_charge": -0.92, "O 1s shift, eV": {"HSE06": 0.25, "r²SCAN": 0.26, "PBEsol": 0.26}, "parts_of_PBEsol's_shift_eV": {"initial_state": 0.19, "final_state": 0.07}, "change_eV": {"HSE06": 0.11, "r²SCAN": 0.1, "PBEsol": 0.08}, "parts_of_PBEsol's_change_eV": {"initial_state": 0.1, "final_state": -0.02}, "size_check_eV": 0.07}], "near_atoms_angstrom": {"H291": [0.0, 0.0, 0.0], "O162": [0.79, 0.59, -0.17], "O201": [-1.44, -1.0, 0.18], "Si214": [1.85, 0.41, 1.15], "O261": [1.43, -1.02, 1.74], "O157": [-0.31, -0.86, -2.39], "Hf258": [0.59, 1.13, -2.36], "Si134": [-2.54, -0.03, 0.88], "O271": [-2.4, 1.32, 0.04], "Hf188": [-1.49, -2.35, -1.34], "O138": [1.56, 1.55, 2.22], "O279": [-0.89, 2.53, -1.71], "O147": [-2.2, 0.34, 2.41], "Si200": [-1.88, 2.74, -0.45], "O158": [2.09, -0.29, -2.71], "O139": [3.37, 0.43, 0.68], "O181": [-0.18, -3.6, -0.1], "Hf268": [0.67, -4.94, -1.52], "O266": [-0.01, -5.66, 1.32]}, "PBEsol's initial-state changes of the near atoms' lines, with no hole, eV": {"O162 1s": 1.22, "O201 1s": 0.62, "Si214 2p": 0.52, "O261 1s": 0.28, "O157 1s": 0.19, "Hf258 4f": 0.05, "Si134 2p": 0.31, "O271 1s": 0.2, "Hf188 4f": 0.09, "O138 1s": 0.36, "O279 1s": -0.04, "O147 1s": 0.23, "Si200 2p": 0.12, "O158 1s": -0.02, "O139 1s": 0.38, "O181 1s": 0.05}}, {"charge": "−1", "net_spin_moment_mu_B": 0, "Fermi levels at which our DFT code's HSE06 has it lowest of the charges that stayed at the defect, in eV over the valence edge of Si where that layer comes nearest, in a gap of 1.13 eV": [1.1, 1.13], "place": "0.6 Å into the amorphous SiO₂ from interface 3", "new_bonds_angstrom": {"O222–Hf263": 2.32, "Hf249–H291": 2.28, "Hf268–H291": 2.03}, "atoms_with_a_hole": [{"atom": "O162", "which": "5.1 Å from the defect's centre", "place": "at interface 3", "bonds_angstrom": {"Si214": 1.631, "Hf258": 1.911}, "bond_angles_degrees": [163], "iao_charge": -0.8, "O 1s shift, eV": {"HSE06": -0.84, "r²SCAN": -0.82, "PBEsol": -0.73}, "parts_of_PBEsol's_shift_eV": {"initial_state": -0.21, "final_state": -0.52}, "change_eV": {"HSE06": -0.19, "r²SCAN": -0.18, "PBEsol": -0.15}, "parts_of_PBEsol's_change_eV": {"initial_state": -0.15, "final_state": 0.0}, "size_check_eV": -0.01}, {"atom": "Hf268", "which": "bonded to the added H", "place": "1.2 Å into the amorphous HfO₂ from interface 3", "bonds_angstrom": {"O130": 1.973, "H291": 2.03, "O236": 2.062, "O181": 2.117, "O222": 2.136, "O233": 2.276, "O128": 2.339}, "iao_charge": 1.47, "Hf 4f shift, eV": {"HSE06": -0.63, "r²SCAN": -0.56, "PBEsol": -0.51}, "parts_of_PBEsol's_shift_eV": {"initial_state": -0.47, "final_state": -0.04}, "change_eV": {"HSE06": -0.66, "r²SCAN": -0.62, "PBEsol": -0.58}, "parts_of_PBEsol's_change_eV": {"initial_state": -0.43, "final_state": -0.15}, "size_check_eV": -0.02}, {"atom": "O266", "which": "2.3 Å from the defect's centre", "place": "1.9 Å into the amorphous SiO₂ from interface 3", "bonds_angstrom": {"Si197": 1.6, "Si165": 1.601}, "bond_angles_degrees": [153], "iao_charge": -0.92, "O 1s shift, eV": {"HSE06": -0.62, "r²SCAN": -0.58, "PBEsol": -0.49}, "parts_of_PBEsol's_shift_eV": {"initial_state": -0.65, "final_state": 0.16}, "change_eV": {"HSE06": -0.76, "r²SCAN": -0.74, "PBEsol": -0.67}, "parts_of_PBEsol's_change_eV": {"initial_state": -0.75, "final_state": 0.08}, "size_check_eV": -0.03}], "near_atoms_angstrom": {"H291": [0.0, 0.0, 0.0], "Hf268": [-0.83, 0.57, -1.76], "O222": [1.09, -0.37, -1.85], "Hf249": [1.9, -1.24, -0.13], "O266": [-1.92, -0.19, 1.3], "O181": [-1.92, 1.8, -0.44], "Si165": [-2.11, 1.39, 1.14], "O269": [2.65, 0.86, -0.32], "O143": [1.08, -2.24, 1.4], "O236": [0.43, 2.16, -2.14], "O130": [-2.26, -0.76, -2.04], "O148": [-1.06, 2.17, 2.08], "O129": [2.32, 0.61, 2.18], "Si197": [-2.47, -1.68, 1.54], "Hf263": [2.32, 1.55, -2.3], "Si246": [3.06, 1.6, 1.09], "O159": [-1.37, -2.4, 2.46], "O162": [-0.4, -5.09, -0.57]}, "PBEsol's initial-state changes of the near atoms' lines, with no hole, eV": {"Hf268 4f": -0.43, "O222 1s": -0.06, "Hf249 4f": -0.22, "O266 1s": -0.75, "O181 1s": -0.33, "Si165 2p": -0.42, "O269 1s": -0.55, "O143 1s": -0.48, "O236 1s": -0.24, "O130 1s": -0.28, "O148 1s": -0.36, "O129 1s": -0.26, "Si197 2p": -0.39, "Hf263 4f": -0.08, "Si246 2p": -0.42, "O159 1s": -0.34}}], "agreement_of_the_functionals_on_the_changes": {"margin": 0.1, "all methods": {"on_each_atom's_sign": {"agree": 4, "disagree": 0, "too_close_to_tell": 2}, "on_each_pair's_order": {"agree": 13, "disagree": 0, "too_close_to_tell": 2}}, "r²SCAN against HSE06": {"on_each_atom's_sign": {"agree": 4, "disagree": 0, "too_close_to_tell": 2}, "on_each_pair's_order": {"agree": 13, "disagree": 0, "too_close_to_tell": 2}, "mean_difference": 0.0, "mean_absolute_difference_as_percent_of_the_mean_size": 3.8, "mean_absolute_difference_in_changes_between_atoms_as_percent_of_their_mean_size": 3.7}, "PBEsol against HSE06": {"on_each_atom's_sign": {"agree": 4, "disagree": 0, "too_close_to_tell": 2}, "on_each_pair's_order": {"agree": 13, "disagree": 0, "too_close_to_tell": 2}, "mean_difference": -0.00667, "mean_absolute_difference_as_percent_of_the_mean_size": 12.3, "mean_absolute_difference_in_changes_between_atoms_as_percent_of_their_mean_size": 11.5}}, "median minutes for one hole on 32 CPUs, with each functional starting from the last one's orbitals": {"PBEsol": 8.1, "r²SCAN": 8.8, "HSE06": 59.0}, "run_times": ["single points of the ground state in VASP, in PBEsol, then r²SCAN, then HSE06, 3 runs (290 to 291 atoms): 4,757 to 6,382 s each on 32 vCPUs (AMD EPYC, Intel Xeon).", "single points with a core hole in VASP, in PBEsol, then r²SCAN, then HSE06, 15 runs (290 to 291 atoms): 3,510 to 6,081 s each on 32 vCPUs (AMD EPYC, Intel Xeon).", "single points with a core hole and no empty bands in VASP, from PBEsol's ground state, in PBEsol, then r²SCAN, then HSE06, 6 runs (290 to 291 atoms): 10,421 to 36,606 s each on 32 vCPUs (AMD EPYC, Intel Xeon)."]}